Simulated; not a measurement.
{"formula": "Rb7N12Se", "space_group": "R-3", "property": "magnetic ground state among collinear orders", "method": {"name": "r²SCAN", "program": "dft", "known_error": "On metals with no moment on V to Ni or in an f shell in our tests, it told rightly whether a magnet has a net moment or is an antiferromagnet in 4 of 7, gave moments to 7 of 18 that have no magnetic order, and made weak magnets' moments several times too large. Its competing phases and elements may have used any of our builds. Put on one zero, their energies agreed within 0.13 meV per atom in nine of ten, but about one magnetic run in fifty ended in another state."}, "notes": ["The moments are spins alone, and a site's is that within a sphere whose radius is about 0.4 of its atom's shortest bond.", "A label such as N1 counts that element's sites, in the structure's order.", "The polarisation is averaged over about 0.1 eV.", "r²SCAN makes azides too stable beside N₂. So an azide can seem stable though the real one would release energy by giving off N₂.", "r²SCAN can give a metal moments that are too large, or that the real one lacks, and can choose the wrong order."], "caution": "Some of these results are doubtful; see the notes after them.", "values": {"magnetic_order": "ferromagnetic", "kind_of_order_is_decided_in_this_method": false, "net_moment_μB_per_formula_unit": 5.0, "magnetisation_T": 0.13, "site_moments_μB": {"N1": 0.14, "N2": 0.11}, "spin_polarisation_at_fermi_level_percent": 100, "whole_band_gap_of_the_insulating_spin_eV": 2.22, "list_of_orders": [{"order": "parallel spins", "energy_meV_per_magnetic_atom": 0}, {"order": "parallel spins with another filling of the orbitals", "energy_meV_per_magnetic_atom": 15.5}, {"order": "no moments", "energy_meV_per_magnetic_atom": 53}]}, "structure": {"cell": {"a": 14.508, "c": 7.171}, "sites": [["Rb", "3a", 0, 0, 0], ["Rb", "18f", 0.0519, 0.2385, 0.6643], ["N", "18f", 0.0435, 0.2532, 0.2365], ["N", "18f", 0.0467, 0.2392, 0.0779], ["Se", "3b", 0, 0, 0.5]], "relaxed_in": "r²SCAN", "starting_structure": "a calculated one from the Alexandria database"}, "ground_state": {"method": "r²SCAN", "program": "dft", "energy_above_hull_meV_per_atom": 37}, "notes_on_the_results": {"notes": ["A rougher run with slight opposed spins ended close enough in energy to parallel spins that those may not be the lowest, so the kind of order isn't decided.", "By their coarse meshes of k-points, the list's energies can be several meV off.", "This is the lowest state found from eight collinear starts. The list's distances and energies, per N, are from rougher runs with fewer k-points, on the structure relaxed from parallel spins. With the two compared states relaxed and with the full k-points, the best other state lies 48 meV per N higher. The list leaves out further states, from +15.9 up. One rougher run, whose opposed spins are slight within the atomic spheres, ended 15.3 meV per N above parallel spins, and isn't counted among the other states. So parallel spins may lead by less or not at all.", "It is a half-metal, with its gap in the minority spin."]}}